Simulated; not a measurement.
{"formula": "Pd2Cu2Au", "space_group": "C2/m", "property": "relaxed structure and formation energy", "method": {"name": "r²SCAN", "program": "dft", "known_error": "On alloys and other crystals with few anions or none in our tests, it missed measured formation enthalpies by 0.05 eV per atom and volumes by 1.5% on average. Its competing phases and elements may have used any of our builds. Put on one zero, their energies agreed within 0.13 meV per atom in nine of ten, but about one magnetic run in fifty ended in another state."}, "notes": ["A learned potential took the relaxation's first steps, and DFT finished it. No distortion of lower symmetry was looked for, except any that an order of spins or orbitals brings, so the crystal may be unstable against one.", "The values with spin–orbit coupling rest on a further run, with no atom moved. All the others leave it out.", "The hull is built from a list of measured and predicted phases of these elements, in the same method. Most of those were relaxed by a learned potential and then loosely by DFT, which in a few left the potential's cell as it was.", "In our tests the cohesive energies of 22 transition metals missed by 0.4 eV per atom on average, and a compound carries its elements' errors in proportion.", "The states at the Fermi level are averaged over about 0.1 eV.", "The formation energy is relative to fcc Pd (ferromagnetic in r²SCAN, unlike the real metal; the moments lower that metal by about 10 meV per Pd atom), fcc Cu and fcc Au.", "Our list of phases has no other structure of this formula, so none was compared."], "structure": {"cell": {"a": 8.318, "b": 3.917, "c": 5.819, "beta": 131.7}, "sites": [["Pd", "4i", 0.2025, 0, 0.6169], ["Cu", "4i", 0.4071, 0, 0.2122], ["Au", "2a", 0, 0, 0]], "relaxed_in": "r²SCAN", "before_relaxation": {"source": "a calculated one from the Alexandria database", "space_group": "C2/m", "cell": {"a": 8.369, "b": 3.982, "c": 5.845, "beta": 131.09}, "sites": [["Pd", "4i", 0.203, 0, 0.6176], ["Cu", "4i", 0.4081, 0, 0.2134], ["Au", "2a", 0, 0, 0]]}}, "values": {"formation_energy_eV_per_atom": -0.112, "energy_above_hull_meV_per_atom": 26, "cohesive_energy_eV_per_atom": 3.99, "band_gap_eV": 0.0, "states_at_fermi_level_per_eV_per_atom": 0.3, "unenhanced_sommerfeld_coefficient_mJ_per_K2_per_mol_of_atoms": 0.71, "density_g_per_cm3": 12.6, "volume_Å3_per_atom": 14.16, "magnetic_order": "none", "formation_energy_with_spin_orbit_eV_per_atom": -0.117, "band_gap_with_spin_orbit_eV": 0.0, "states_at_fermi_level_with_spin_orbit_per_eV_per_atom": 0.31, "dimensions_of_bonding": 3, "is_polar": false, "nearest_neighbours_Å": {"Cu–Cu": 2.59, "Pd–Cu": 2.62, "Cu–Au": 2.69}, "neighbours": {"Pd": "6 Cu at 2.62 to 2.78 Å, 3 Pd (1 at 2.67 and 2 at 2.78 Å) and 3 Au (2 at 2.75 and 1 at 2.77 Å) [cuboctahedron]", "Cu": "3 Cu (1 at 2.59 and 2 at 2.86 Å), 6 Pd at 2.62 to 2.78 Å and 3 Au (2 at 2.69 and 1 at 2.73 Å) [cuboctahedron]", "Au": "6 Cu (4 at 2.69 and 2 at 2.73 Å) and 6 Pd (4 at 2.75 and 2 at 2.77 Å) [cuboctahedron]"}, "shortest_distances_of_other_pairs_Å": {"Au–Au": 3.92}, "lowest_mixture_of_other_formulas": [{"formula": "Pd5Cu6Au", "space_group": "Cmmm", "share_of_atoms": 0.6, "formation_energy_eV_per_atom": -0.139, "structure_is_from": "OQMD"}, {"formula": "Pd3Cu2Au3", "space_group": "Immm", "share_of_atoms": 0.4, "formation_energy_eV_per_atom": -0.138, "structure_is_from": "OQMD"}], "energy_above_that_mixture_meV_per_atom": 26}, "notes_on_the_results": {"notes": ["No lower state came from starting with parallel spins."]}, "run_times": {"relaxation_and_ground_state": ["The learned potential PET-MAD, first guess at the structure, which DFT may not use (5 atoms): 12 s on 4 vCPUs (Intel Xeon).", "r²SCAN single point, 5 runs (5 atoms): from 9 s (486 k-points, light settings) to 19 s (1,296 k-points) on 4 vCPUs (AMD EPYC), summing to 73 s.", "r²SCAN relaxation (5 atoms, 560 k-points, 7 steps): 11 s on 16 vCPUs (AMD EPYC).", "r²SCAN single point with band energies (5 atoms, 640 k-points, bands at 814 k-points): 12 s on 16 vCPUs (AMD EPYC).", "r²SCAN single point with density of states (5 atoms, 300 k-points, 2,400-point k-mesh for the density of states): 9 s on 16 vCPUs (AMD EPYC).", "r²SCAN+SOC single point with density of states (5 atoms, 300 k-points, 2,400-point k-mesh for the density of states): 26 s on 16 vCPUs (AMD EPYC).", "Together these used 21 vCPU-minutes."]}}